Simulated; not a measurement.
{"material": "Zn(0001) on KCl(001) (rock salt structure)", "family": "metal films on oxides and halides", "design": {"metal": "Zn(0001)", "substrate": "KCl(001)"}, "interface": "Zn(0001) on KCl(001) (rock salt structure)", "metal_structure": "hcp", "model": "A clean film on a clean face, at 0 K. It is strained to a common cell with at least six of its atoms to a layer, and never to a smaller one or a multiple of that, even where the two lattices match, so it usually meets the face at many different sites. The work of adhesion is the work to part them, or twice the metal's surface energy if that is less. The contact angle follows from it by the Young–Dupré equation.", "method": "r²SCAN+rVV10 with PAW, in the DFT code. The learned potential PET-MAD searched for the face's reconstruction and the film's placing, and DFT relaxed the lowest that it found, with the ceramic's lower half held and the film's outer layers rigid. There is no dipole correction. Each material's crystal, the ceramic's surface energy and the metal's were calculated once beforehand, and aren't among this design's timed runs. The crystals are from the DFT code, and a surface energy whose method isn't given above is from the DFT code.", "check_against_measurements": {"summary": "The work of adhesion was compared with published wetting, mostly read at second hand (Harding 1970, Ogino 1973, Li 1992, Gladkikh 2015, and others). Nearly all is of liquid drops, whose works were divided by 0.78, the median ratio of the liquids' measured tensions to the calculated surface energies. On 46 pairs, changes were 0.73 J/m² off, against 0.84 for predicting none, but changes of substrate alone were no better than predicting none, and Fe, Co and Ni on silica came out about 1 J/m² too low. So the least change is supported only for a change of metal. A single contact angle, fitted to all pairs, does better, at 0.60. Pairs that reacted in the laboratory were left out, though some are allowed here, such as Ti on MgO. The angle was not scored, and the height and the barrier are unchecked. Three pairs that were found later, on Y₂O₃ and BaTiO₃, were missed by 0.4 to 0.6 J/m², and leave those figures nearly as they are. Only 16 of the listed crystals were compared, so the rest are unchecked, as are films of Sb, Bi and compounds.", "properties": {"work of adhesion": {"bar": "missed, with an error in a change of 0.73 J/m² where at most 0.45 was allowed, and 73% of signs right where 80% were needed", "least_change_taken_as_resolved": "0.8 J/m²"}}, "failed": {"a work of adhesion's change between two substrates": "an error in a change of 0.68 J/m², against a bar of 0.45 and 0.60 for predicting no change"}}, "work_of_adhesion_J_per_m2": 0.32, "work_to_part_J_per_m2": 0.32, "work_to_part_before_sides_relax_J_per_m2": 0.41, "work_to_part_by_PET_MAD_J_per_m2": 0.19, "given_back_as_sides_relax_J_per_m2": {"film": 0.08, "ceramic": 0.01}, "contact_angle_degrees": 117, "metal_surface_energy_J_per_m2": 0.58, "ceramic_surface_energy_mean_of_both_faces_J_per_m2": 0.21, "first_layer_above_highest_ceramic_atom_angstrom": 3.17, "first_layer_to_nearest_ceramic_atom": {"Zn–K": {"least_angstrom": 3.42, "mean_angstrom": 3.79, "film_atoms": 10, "film_atoms_near_the_least": 4, "near_means_within_angstrom": 0.35}, "Zn–Cl": {"least_angstrom": 2.75, "mean_angstrom": 3.75, "film_atoms": 10, "film_atoms_near_the_least": 2, "near_means_within_angstrom": 0.35}}, "in_the_top_angstrom_of_a_cell_of_the_bare_face": "1 Cl and 1 K", "area_angstrom2": 58.3, "film_principal_strains": [0.0106, -0.0275], "angle_as_laid_between_film_shortest_in_plane_bond_and_face_shortest_repeat_degrees": 0.0, "k_mesh": [6, 2, 1], "electron_barrier_with_HSE06_edges_eV": 2.98, "ceramic_HSE06_gap_on_its_mesh_eV": 6.6, "barrier_range_over_the_middle_atoms_eV": 0.22, "barrier_definition": "The bulk's HSE06 conduction edge, lined up on the electrostatic potential at the slab's middle atoms, less the slab's r²SCAN+rVV10 Fermi level. The range is the span of those atoms' line-ups. That span is between single sites of a thin, relaxed slab, and isn't the mean's error. In 173 test designs the innermost atoms alone moved the mean by at most about 0.25 eV.", "structure_relaxed_by_PET_MAD": {"cell_angstrom": [[4.409, 0.0, 0.0], [0.0, 13.227, 0.0], [0.0, 0.0, 27.815]], "elements": ["K", "K", "K", "Cl", "Cl", "Cl", "K", "K", "K", "Cl", "Cl", "Cl", "K", "K", "K", "Cl", "Cl", "Cl", "Zn", "Zn", "Zn", "Zn", "Zn", "Zn", "Zn", "Zn", "Zn", "Zn", "Zn", "Zn", "Zn", "Zn", "Zn", "Zn", "Zn", "Zn", "Zn", "Zn", "Zn", "Zn", "Zn", "Zn", "Zn", "Zn", "Zn", "Zn", "Zn", "Zn", "Zn", "Zn", "Zn", "Zn", "Zn", "Zn", "Zn", "Zn", "Zn", "Zn"], "positions_angstrom": [[2.206, 2.204, 5.518], [2.206, 6.613, 5.518], [2.206, 11.022, 5.518], [0.0, 0.0, 5.5], [0.0, 4.409, 5.5], [0.0, 8.818, 5.5], [0.0, 0.0, 8.635], [0.0, 4.409, 8.635], [0.0, 8.818, 8.635], [2.204, 2.204, 8.635], [2.204, 6.613, 8.635], [2.204, 11.022, 8.635], [2.23, 2.253, 11.759], [2.231, 6.539, 11.788], [2.233, 11.035, 11.849], [0.031, 0.046, 11.82], [0.021, 4.392, 11.698], [0.036, 8.778, 11.852], [4.514, 8.516, 14.562], [6.724, 7.202, 15.199], [4.516, 11.126, 15.146], [6.721, 9.786, 15.204], [4.515, 13.742, 14.606], [6.72, 12.472, 15.196], [4.521, 16.409, 14.929], [6.727, 15.073, 15.188], [4.519, 19.096, 15.032], [6.727, 17.746, 15.146], [5.239, 9.794, 17.556], [7.453, 8.48, 17.537], [5.238, 12.466, 17.549], [7.455, 11.13, 17.546], [5.235, 15.094, 17.56], [7.452, 13.781, 17.53], [5.238, 17.737, 17.499], [7.451, 16.413, 17.519], [5.237, 7.165, 17.564], [7.452, 19.067, 17.531], [4.511, 8.488, 19.945], [6.716, 7.166, 19.945], [4.511, 11.134, 19.945], [6.716, 9.811, 19.945], [4.511, 13.779, 19.945], [6.716, 12.456, 19.945], [4.511, 16.424, 19.945], [6.716, 15.102, 19.945], [4.511, 19.07, 19.945], [6.716, 17.747, 19.945], [5.246, 9.811, 22.315], [7.451, 8.488, 22.315], [5.246, 12.456, 22.315], [7.451, 11.134, 22.315], [5.246, 15.102, 22.315], [7.451, 13.779, 22.315], [5.246, 17.747, 22.315], [7.451, 16.424, 22.315], [5.246, 7.166, 22.315], [7.451, 19.07, 22.315]]}, "structure_relaxed_by_DFT": {"cell_angstrom": [[4.409, 0.0, 0.0], [0.0, 13.227, 0.0], [0.0, 0.0, 27.815]], "elements": ["K", "K", "K", "Cl", "Cl", "Cl", "K", "K", "K", "Cl", "Cl", "Cl", "K", "K", "K", "Cl", "Cl", "Cl", "Zn", "Zn", "Zn", "Zn", "Zn", "Zn", "Zn", "Zn", "Zn", "Zn", "Zn", "Zn", "Zn", "Zn", "Zn", "Zn", "Zn", "Zn", "Zn", "Zn", "Zn", "Zn", "Zn", "Zn", "Zn", "Zn", "Zn", "Zn", "Zn", "Zn", "Zn", "Zn", "Zn", "Zn", "Zn", "Zn", "Zn", "Zn", "Zn", "Zn"], "positions_angstrom": [[2.206, 2.204, 5.518], [2.206, 6.613, 5.518], [2.206, 11.022, 5.518], [0.0, 0.0, 5.5], [0.0, 4.409, 5.5], [0.0, 8.818, 5.5], [0.0, 0.0, 8.635], [0.0, 4.409, 8.635], [0.0, 8.818, 8.635], [2.204, 2.204, 8.635], [2.204, 6.613, 8.635], [2.204, 11.022, 8.635], [2.244, 2.261, 11.736], [2.244, 6.557, 11.745], [2.244, 11.048, 11.791], [0.043, 0.052, 11.782], [0.039, 4.411, 11.674], [0.045, 8.79, 11.809], [4.495, 8.502, 14.544], [6.701, 7.187, 15.124], [4.498, 11.119, 15.083], [6.701, 9.782, 15.13], [4.496, 13.745, 14.62], [6.701, 12.46, 15.126], [4.497, 16.405, 14.962], [6.702, 15.07, 15.128], [4.497, 19.081, 14.999], [6.702, 17.739, 15.084], [5.201, 9.791, 17.473], [7.417, 8.478, 17.475], [5.203, 12.462, 17.467], [7.414, 11.125, 17.46], [5.203, 15.09, 17.484], [7.419, 13.776, 17.474], [5.209, 17.738, 17.448], [7.42, 16.413, 17.459], [5.202, 7.165, 17.482], [7.418, 19.068, 17.457], [4.485, 8.482, 19.807], [6.689, 7.159, 19.807], [4.485, 11.127, 19.807], [6.689, 9.804, 19.807], [4.485, 13.772, 19.807], [6.689, 12.45, 19.807], [4.485, 16.418, 19.807], [6.689, 15.095, 19.807], [4.485, 19.063, 19.807], [6.689, 17.74, 19.807], [5.22, 9.804, 22.178], [7.424, 8.482, 22.178], [5.22, 12.45, 22.178], [7.424, 11.127, 22.178], [5.22, 15.095, 22.178], [7.424, 13.772, 22.178], [5.22, 17.74, 22.178], [7.424, 16.418, 22.178], [5.22, 7.159, 22.178], [7.424, 19.063, 22.178]]}, "run_times": ["search of a film's placings with PET-MAD (58 atoms): 44 s on 16 vCPUs (Intel Xeon).", "r²SCAN+rVV10 relaxation of a slab, 5 runs (18 to 58 atoms): 13 to 70 s each on 16 vCPUs (AMD EPYC, Intel Xeon).", "r²SCAN+rVV10 relaxation of a joined cell (58 atoms): 127 s on 16 vCPUs (Intel Xeon).", "r²SCAN+rVV10 relaxation of a bare slab, 2 runs (18 atoms): 40 to 46 s each on 16 vCPUs (Intel Xeon).", "r²SCAN+rVV10 relaxation of a bare film in the DFT code, 2 runs (40 atoms): 100 to 159 s each on 16 vCPUs (Intel Xeon).", "r²SCAN+rVV10 single point of a crystal (2 atoms): 8 s on 16 vCPUs (Intel Xeon).", "HSE06 single point of a crystal (2 atoms): 11 s on 16 vCPUs (Intel Xeon).", "r²SCAN+rVV10 single point of a joined cell (58 atoms): 37 s on 16 vCPUs (Intel Xeon)."]}